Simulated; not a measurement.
{"material": "amorphous Sb₄₅Ge₁₉S₃₆", "nominal_atomic_percent": {"Ge": 19.0, "S": 36.0, "Sb": 45.0}, "how_its_cells_were_made": "A learned potential (a NEP) cooled 6 melts of about 100 atoms (starting temperature 1200 K) at 0.7 K/ps, under 0.3 GPa, and another, PET-MAD, annealed them. VASP, in r²SCAN+rVV10 without spin, then relaxed each glass's atoms and volume at 0 K. The melts were cooled under a load, which was chosen to bring six trial glasses near their measured densities. So fast a quench leaves more disorder than a real glass has, and the composition may really crystallise or unmix.", "cell": "Number 3 of 6. One cell's values scatter about the glass's.", "atoms_in_the_cell": {"Ge": 19, "S": 35, "Sb": 44}, "structure": {"method": "A learned potential's quench, last relaxed in r²SCAN+rVV10 by our DFT code.", "cubic_cell_side_angstrom": 14.077, "positions_angstrom": {"Ge": [[5.62, 9.02, 10.72], [14.06, 8.27, 3.03], [6.67, 5.64, 12.16], [7.49, 13.6, 8.53], [0.43, 8.03, 8.67], [5.76, 3.37, 6.11], [5.78, 6.18, 8.75], [13.05, 8.84, 12.33], [2.15, 1.66, 9.52], [13.94, 1.77, 12.31], [11.36, 6.0, 7.55], [12.96, 4.98, 10.36], [3.89, 0.38, 6.34], [14.05, 7.13, 10.88], [12.53, 9.6, 8.15], [2.12, 2.54, 12.85], [11.22, 13.59, 9.59], [13.41, 10.08, 5.83], [10.28, 11.2, 7.03]], "S": [[6.52, 5.63, 6.78], [2.73, 3.44, 10.86], [11.54, 10.33, 11.62], [8.71, 5.62, 13.01], [6.4, 4.27, 3.9], [6.88, 10.69, 11.41], [6.62, 8.24, 8.9], [2.23, 11.92, 4.11], [0.53, 13.45, 7.13], [11.52, 9.79, 4.58], [11.93, 7.41, 13.66], [12.47, 4.82, 2.59], [6.93, 4.8, 10.1], [3.44, 4.05, 6.34], [6.31, 11.65, 7.95], [0.06, 1.03, 10.22], [3.6, 6.2, 9.17], [10.88, 5.01, 9.55], [10.75, 8.13, 7.85], [5.08, 1.26, 4.65], [12.81, 3.75, 12.27], [1.55, 7.0, 1.97], [0.92, 8.63, 5.06], [7.58, 1.87, 12.86], [8.19, 1.25, 2.59], [5.38, 7.47, 12.34], [2.18, 3.95, 0.49], [5.12, 0.85, 8.22], [3.77, 1.09, 13.28], [5.21, 4.36, 13.24], [1.64, 6.55, 12.27], [10.33, 0.8, 11.21], [9.51, 12.15, 9.05], [0.14, 4.13, 8.72], [3.52, 9.71, 10.37]], "Sb": [[11.85, 1.24, 7.6], [7.77, 9.54, 13.45], [2.35, 5.32, 4.26], [8.18, 0.6, 6.09], [3.77, 13.61, 9.92], [6.72, 2.91, 1.63], [5.07, 10.27, 0.3], [5.4, 2.38, 11.77], [12.31, 3.44, 4.75], [10.93, 3.66, 1.04], [8.11, 13.88, 11.58], [5.18, 7.98, 4.93], [5.32, 10.31, 3.14], [0.89, 12.5, 12.39], [6.15, 12.93, 0.41], [11.03, 8.98, 1.26], [14.04, 5.92, 7.07], [11.24, 1.4, 3.0], [9.33, 2.65, 7.78], [1.83, 2.07, 6.71], [13.45, 10.58, 1.79], [12.83, 13.86, 13.7], [3.07, 8.42, 8.25], [2.13, 11.85, 8.23], [8.93, 12.14, 13.99], [8.01, 9.36, 2.75], [2.88, 12.95, 1.91], [1.39, 2.57, 3.71], [13.91, 12.59, 4.87], [9.48, 11.83, 2.8], [9.86, 4.64, 5.73], [13.95, 0.56, 2.19], [10.79, 13.56, 5.61], [8.54, 5.26, 1.4], [4.09, 11.83, 6.06], [7.73, 10.97, 5.95], [1.05, 9.94, 13.67], [13.1, 11.66, 10.23], [8.04, 8.13, 5.36], [0.35, 5.6, 0.09], [3.76, 1.5, 2.54], [6.93, 13.15, 3.21], [11.59, 7.4, 3.69], [4.85, 5.94, 2.92]]}}, "density": {"method": "The volume that VASP's r²SCAN+rVV10 gave after the learned potential's quench.", "known_error": "It was about 4% under the measured density in 32 chalcogenide glasses and films.", "g_per_cm3": 4.68}, "thermal_conductivity": {"method": "Calculated by the harmonic theory of Allen and Feldman, in r²SCAN+rVV10 without spin, by our plane-wave PAW DFT code. That relaxed the cell's atoms again at its volume, to 0.003 eV/Å, and found its force constants by perturbation theory, at 300 eV and Γ. They were interpolated to 4×4×4 wavevectors. The long-ranged forces of the Born charges are left out in this cell, where the filled and empty levels at that k-point, which may be a defect's, lie within 0.5 eV, and the levels there are smeared by 0.05 eV. A mode's diffusivity sums its couplings to the others by the heat flux, and we gave that sum's delta function a Gaussian's standard deviation of 0.47 meV, which is four spacings of the lower half of the modes. The modes have Bose–Einstein statistics, and the structure is frozen at every temperature. Anharmonicity, the long free paths of sound waves, any electrons' heat and a film's interfaces are left out.", "known_error": "It usually reads low, and it failed its check on changes. For about 35 chalcogenide glasses and films at room temperature, it gave a median of about 0.75 of the measured value, and 0.6 to 1.15 for eight in ten. Most bulk selenides read about 0.7, as did Ge₂Sb₂Te₅, the best-measured film, while one laboratory's films and two Te-rich glasses mostly read high. It followed the changes among bulk Ge–Ga–Se glasses, but among like tellurides it did worse than assuming none. Other temperatures are unchecked, and many such glasses soften or crystallise below 600 K.", "at_300_k_w_per_m_k": 0.151, "along_x_y_and_z_at_300_k_w_per_m_k": [0.118, 0.167, 0.167], "by_temperature_w_per_m_k": {"100 K": 0.136, "150 K": 0.144, "200 K": 0.148, "250 K": 0.15, "300 K": 0.151, "400 K": 0.152, "500 K": 0.152, "600 K": 0.153}}, "run_times": ["r²SCAN+rVV10 relaxation, perturbation theory and Allen–Feldman sums in our DFT code (98 atoms): 639 s on 16 vCPUs (AMD EPYC)."]}